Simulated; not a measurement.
{"material": "amorphous Si₉₀Zr₁₀ oxynitride with 20% N", "family": "silicate glasses and oxynitrides", "design": {"base": "Si", "second": "Zr", "second_percent": 10, "third": null, "third_percent": 0, "fourth": null, "fourth_percent": 0, "nitrogen": 20}, "nominal_atomic_percent": {"N": 12.9, "O": 51.61, "Si": 31.94, "Zr": 3.55}, "method": "One cell of this glass, which learned potentials quenched from the melt and DFT then relaxed. One cell's values scatter about the glass's. Springs kept the hot anions from pairing. So fast a quench leaves more disorder than a real glass has, and the composition may really crystallise or unmix. VASP then calculated the cells in r²SCAN+rVV10 at one k-point, without spin. A cell counts as relaxed if no force is over 0.15 eV/Å. A learned potential proposes how the ions follow a strain or a field, and directions in which it slides are pinned. That can leave one cell's modulus a fifth too high. The moduli are Voigt's averages, an upper bound. Neighbours are counted within 1.32 times the cation's usual distance to its three nearest anions, and their means are over the cations. The mean bond length averages each kind of bond's median. The formation energy is from the elements' crystals and molecules, whose runs had their own cutoff and k-meshes, with no correction. The electrons' responses are plain r²SCAN's. The spectrum is of independent electrons on a finer mesh, with the empty bands raised by HSE06's shift. Tauc's line is fitted where α is 30,000 to 200,000 per cm, and no gap is given where it ends well below the cells' lowest transitions. The index is at 633 nm, from ε∞ in a finite field, with that spectrum's dispersion.", "check_against_measurements": {"summary": "Against measurements on dense films and bulk glasses of oxides and oxynitrides, this method's mean error, and its root-mean-square error in a change, were: density 1% low and 5% (45 cases); Young's modulus 18% low and 21% (29 cases); index 1% high and 3% (34 cases); dielectric constant κ 3% low and 37% (76 cases); Tauc gap 13% low and 23% (31 cases, and 1 with no value). Over amorphous materials of all sorts, they were 1% high and 2% for 50 bond lengths, and 1% high and 13% for 53 coordination numbers. No formation energy or thermal conductivity was compared.", "properties": {"density": {"bar": "met", "least_change_taken_as_resolved": "12%"}, "Young's modulus": {"bar": "missed, with an error in a change of 21% (23% among films), against a bar of 11% and 64% for predicting no change", "least_change_taken_as_resolved": "26%"}, "refractive index": {"bar": "missed, with an error in a change of 4.1% among films, against a bar of 3.5% and 19% for predicting no change", "least_change_taken_as_resolved": "7%"}, "dielectric constant κ": {"bar": "missed, with an error in a change of 37% (45% among films), against a bar of 15% and 90% for predicting no change", "least_change_taken_as_resolved": "45%"}, "Tauc gap": {"bar": "missed, with an error in a change of 23%, against a bar of 9% and 39% for predicting no change", "least_change_taken_as_resolved": "26%"}, "mean bond length": {"bar": "missed, with an error in a change of 2.7% among films, against a bar of 2% and 22% for predicting no change", "least_change_taken_as_resolved": "4%"}, "mean coordination number": {"bar": "missed, with an error in a change of 13% (15% among films), against a bar of 10% and 69% for predicting no change", "least_change_taken_as_resolved": "17%"}}}, "atoms_in_the_cell": {"N": 12, "O": 50, "Si": 31, "Zr": 3}, "density_g_per_cm3": 2.728, "youngs_modulus_gpa": 101.885, "mean_coordination": 4.118, "mean_bond_length_angstrom": 1.7, "formation_energy_ev_per_atom": -2.567, "static_dielectric_constant": 5.465, "refractive_index": 1.643, "tauc_gap_ev": 5.497, "bulk_modulus_gpa": 59.022, "shear_modulus_gpa": 42.022, "electronic_dielectric_constant": 2.65, "hse06_gap_between_levels_at_gamma_ev": 5.033, "failures": [], "structure_from_the_learned_potential": {"cubic_cell_side_angstrom": 10.908, "positions_angstrom": {"N": [[6.001, 8.908, 9.401], [2.07, 7.224, 4.784], [9.604, 2.016, 8.542], [4.23, 8.489, 0.948], [10.853, 8.645, 3.831], [0.424, 5.698, 3.075], [10.624, 8.368, 0.996], [0.964, 2.465, 6.279], [7.634, 5.581, 9.266], [8.118, 9.499, 0.217], [7.307, 10.664, 4.636], [7.62, 5.19, 4.773]], "O": [[10.272, 5.456, 8.132], [7.901, 1.345, 6.602], [9.067, 6.904, 2.702], [8.519, 9.317, 2.764], [5.653, 4.207, 3.25], [7.767, 0.213, 9.013], [3.988, 0.084, 1.639], [1.176, 6.209, 10.462], [7.255, 9.681, 7.089], [3.393, 9.652, 9.355], [3.216, 9.403, 3.462], [0.798, 2.891, 3.414], [10.298, 10.404, 9.732], [9.016, 4.2, 2.688], [8.816, 1.204, 0.14], [7.558, 2.497, 4.137], [3.194, 4.317, 10.344], [6.431, 6.895, 0.851], [3.785, 1.215, 10.119], [7.659, 0.695, 2.235], [9.849, 5.665, 0.645], [4.42, 6.967, 10.019], [7.567, 7.925, 4.727], [4.311, 2.677, 1.31], [8.166, 6.664, 6.93], [8.589, 3.948, 7.209], [2.691, 0.766, 7.698], [6.11, 0.669, 0.251], [5.821, 9.215, 2.962], [1.474, 9.889, 5.509], [10.043, 6.562, 5.219], [5.312, 4.802, 8.169], [5.41, 1.275, 3.443], [9.661, 7.715, 9.802], [5.803, 4.126, 10.685], [1.327, 4.091, 1.201], [4.243, 5.522, 1.394], [3.287, 3.237, 7.422], [3.837, 8.446, 5.871], [9.623, 10.08, 5.995], [3.419, 5.768, 6.699], [3.346, 1.794, 5.227], [9.777, 3.25, 5.03], [10.792, 0.697, 4.337], [0.928, 3.673, 9.493], [6.9, 2.858, 8.718], [4.979, 6.412, 4.696], [2.878, 4.303, 3.418], [5.105, 4.02, 5.643], [5.237, 0.23, 8.135]], "Si": [[4.273, 4.429, 7.037], [2.564, 1.995, 6.611], [4.803, 6.881, 0.743], [1.406, 4.283, 2.818], [9.802, 5.529, 2.269], [7.241, 9.201, 3.768], [4.433, 8.631, 10.065], [9.712, 9.215, 10.682], [3.611, 6.84, 5.516], [0.174, 2.268, 4.773], [1.619, 4.596, 10.598], [8.086, 10.688, 6.118], [3.751, 0.256, 8.793], [8.491, 3.785, 4.179], [4.381, 4.148, 0.507], [9.231, 0.75, 9.555], [4.346, 9.538, 2.298], [10.859, 10.065, 4.904], [8.142, 2.442, 7.768], [8.399, 6.656, 5.323], [0.456, 6.978, 4.29], [6.983, 1.087, 3.625], [7.635, 0.215, 0.709], [6.457, 4.36, 9.227], [2.599, 8.904, 4.872], [8.673, 5.497, 7.935], [5.911, 5.072, 4.557], [9.787, 8.38, 2.527], [6.534, 10.209, 8.445], [10.685, 6.899, 10.9], [4.605, 1.154, 0.609]], "Zr": [[7.375, 7.567, 10.205], [10.835, 3.518, 7.843], [4.256, 2.841, 3.775]]}}, "structure_relaxed_by_dft": {"cubic_cell_side_angstrom": 10.874, "positions_angstrom": {"N": [[5.99, 8.903, 9.403], [2.054, 7.205, 4.79], [9.595, 2.006, 8.479], [4.179, 8.44, 0.947], [10.812, 8.619, 3.822], [0.42, 5.674, 3.063], [10.59, 8.333, 0.983], [0.979, 2.453, 6.236], [7.632, 5.558, 9.272], [8.102, 9.493, 0.206], [7.265, 10.63, 4.613], [7.595, 5.181, 4.764]], "O": [[10.257, 5.464, 8.089], [7.863, 1.343, 6.574], [9.035, 6.875, 2.681], [8.477, 9.282, 2.743], [5.642, 4.198, 3.229], [7.757, 0.223, 8.967], [3.953, 0.072, 1.611], [1.182, 6.189, 10.405], [7.221, 9.639, 7.065], [3.379, 9.604, 9.32], [3.188, 9.379, 3.463], [0.8, 2.876, 3.381], [10.292, 10.371, 9.694], [8.972, 4.172, 2.671], [8.809, 1.23, 0.117], [7.515, 2.493, 4.159], [3.2, 4.313, 10.277], [6.423, 6.874, 0.906], [3.77, 1.216, 10.08], [7.688, 0.724, 2.23], [9.83, 5.628, 0.628], [4.472, 6.928, 9.991], [7.531, 7.903, 4.713], [4.266, 2.67, 1.309], [8.128, 6.661, 6.926], [8.552, 3.951, 7.196], [2.664, 0.743, 7.672], [6.101, 0.7, 0.265], [5.784, 9.181, 2.935], [1.457, 9.866, 5.516], [10.007, 6.541, 5.211], [5.319, 4.782, 8.152], [5.394, 1.267, 3.37], [9.616, 7.688, 9.758], [5.793, 4.104, 10.679], [1.364, 4.082, 1.189], [4.203, 5.496, 1.405], [3.291, 3.207, 7.404], [3.819, 8.427, 5.881], [9.582, 10.047, 5.98], [3.403, 5.743, 6.701], [3.363, 1.753, 5.207], [9.758, 3.26, 5.018], [10.737, 0.696, 4.312], [0.914, 3.647, 9.453], [6.894, 2.836, 8.72], [4.954, 6.396, 4.689], [2.873, 4.303, 3.449], [5.094, 4.003, 5.628], [5.218, 0.236, 8.102]], "Si": [[4.27, 4.407, 7.028], [2.568, 1.969, 6.585], [4.793, 6.849, 0.766], [1.414, 4.274, 2.807], [9.767, 5.496, 2.252], [7.198, 9.169, 3.746], [4.423, 8.597, 10.043], [9.689, 9.188, 10.637], [3.59, 6.82, 5.519], [0.175, 2.261, 4.743], [1.623, 4.578, 10.544], [8.046, 10.651, 6.093], [3.732, 0.247, 8.764], [8.457, 3.777, 4.173], [4.358, 4.134, 0.506], [9.229, 0.752, 9.506], [4.301, 9.501, 2.285], [10.817, 10.034, 4.888], [8.117, 2.434, 7.741], [8.365, 6.642, 5.319], [0.449, 6.953, 4.279], [6.962, 1.09, 3.603], [7.633, 0.245, 0.703], [6.453, 4.338, 9.224], [2.583, 8.885, 4.879], [8.652, 5.496, 7.927], [5.891, 5.063, 4.541], [9.753, 8.354, 2.511], [6.515, 10.184, 8.42], [10.653, 6.873, 10.85], [4.583, 1.158, 0.61]], "Zr": [[7.341, 7.542, 10.205], [10.81, 3.521, 7.787], [4.248, 2.829, 3.762]]}}, "run_times": ["melt and quench on the learned potential PET-MAD-S 1.6 (with VASP's single points, to correct its pressure), 6 runs (96 to 104 atoms): 5,662 to 7,794 s each on 4 vCPUs (AMD EPYC, Intel Xeon).", "r²SCAN+rVV10 relaxation in VASP, 6 runs (96 to 104 atoms): 291 to 458 s each on 16 vCPUs (AMD EPYC, Intel Xeon).", "r²SCAN response to a field in VASP, 4 runs (96 to 104 atoms): 731 to 1,490 s each on 16 vCPUs (AMD EPYC, Intel Xeon).", "r²SCAN response to a field in VASP (again, by damped steps, as the Born charges had missed their sum rule), 2 runs (96 to 104 atoms): 2,917 to 3,213 s each on 16 vCPUs (AMD EPYC).", "r²SCAN+rVV10 force constants in VASP, 4 runs (96 to 104 atoms): 354 to 679 s each on 16 vCPUs (AMD EPYC, Intel Xeon).", "r²SCAN+rVV10 elastic constants in VASP, 6 runs (96 to 104 atoms): 730 to 1,208 s each on 16 vCPUs (AMD EPYC, Intel Xeon).", "HSE06 levels in VASP, 4 runs (96 to 104 atoms): 101 to 267 s each on 16 vCPUs (AMD EPYC, Intel Xeon).", "r²SCAN optical spectrum in VASP, 4 runs (96 to 104 atoms): 346 to 881 s each on 16 vCPUs (AMD EPYC, Intel Xeon)."]}